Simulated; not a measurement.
{"formula": "YbAl2Si2O8", "space_group": "P-3c1", "property": "relaxed structure and formation energy", "method": {"name": "r²SCAN", "program": "dft", "known_error": "On oxides and halides in our tests, it missed measured formation enthalpies by 0.07 eV per atom and volumes by 1% on average. Its competing phases and elements may have used any of our builds. Put on one zero, their energies agreed within 0.13 meV per atom in nine of ten, but about one magnetic run in fifty ended in another state."}, "notes": ["A learned potential took the relaxation's first steps, and DFT finished it. No distortion of lower symmetry was looked for, except any that an order of spins or orbitals brings, so the crystal may be unstable against one.", "The values with spin–orbit coupling rest on a further run, with no atom moved. All the others leave it out.", "The hull is built from a list of measured and predicted phases of these elements, in the same method. Most of those were relaxed by a learned potential and then loosely by DFT, which in a few left the potential's cell as it was.", "A label such as O1 counts that element's sites, in the structure's order.", "The formation energy is relative to fcc Yb, fcc Al, diamond Si and O₂ molecules.", "Our list of phases has no other structure of this formula, so none was compared.", "r²SCAN binds trivalent Yb too weakly, by about 0.6 eV for each Yb atom beyond its usual error, and divalent YbCl₂ by 0.4, in our tests against measurement."], "caution": "Some of these results are doubtful; see the notes after them.", "values": {"formation_energy_eV_per_atom": -3.204, "energy_above_hull_meV_per_atom": 5, "cohesive_energy_eV_per_atom": 6.38, "band_gap_eV": 0.0, "states_at_fermi_level_per_eV_per_atom": null, "unenhanced_sommerfeld_coefficient_mJ_per_K2_per_mol_of_atoms": null, "density_g_per_cm3": 4.04, "volume_Å3_per_atom": 12.98, "magnetic_order": "none", "formation_energy_with_spin_orbit_eV_per_atom": -3.195, "band_gap_with_spin_orbit_eV": 0.0, "states_at_fermi_level_with_spin_orbit_per_eV_per_atom": null, "dimensions_of_bonding": 3, "is_polar": false, "nearest_neighbours_Å": {"Si–O": 1.58, "Al–O": 1.7, "Yb–O": 2.46}, "neighbours": {"Yb": "6 O at 2.46 Å [YbO₆ octahedron]", "Al": "4 O (1 at 1.70 and 3 at 1.77 Å) [AlO₄ tetrahedron]", "Si": "4 O (1 at 1.58 and 3 at 1.64 Å) [SiO₄ tetrahedron]", "O1": "1 Si at 1.58 Å and 1 Al at 1.70 Å (Si–O–Al 180°)", "O2": "1 Si at 1.64 Å, 1 Al at 1.77 Å (Si–O–Al 121°) and 1 Yb at 2.46 Å"}, "shortest_distances_of_other_pairs_Å": {"Al–Si": 2.96, "Yb–Si": 3.59, "Yb–Al": 3.63}, "lowest_mixture_of_other_formulas": [{"formula": "Al2SiO5", "space_group": "P-1", "share_of_atoms": 0.615, "formation_energy_eV_per_atom": -3.207, "structure_is_from": "the Materials Project"}, {"formula": "Yb3SiO6", "space_group": "Cmc2_1", "share_of_atoms": 0.256, "formation_energy_eV_per_atom": -3.458, "structure_is_by_analogy": true}, {"formula": "SiO2", "space_group": "P3_221", "share_of_atoms": 0.115, "formation_energy_eV_per_atom": -3.021, "structure_is_from": "the Materials Project"}, {"formula": "Si", "share_of_atoms": 0.013}], "energy_above_that_mixture_meV_per_atom": 5}, "structure": {"cell": {"a": 5.131, "c": 14.809}, "sites": [["Yb", "2b", 0, 0, 0], ["Al", "4d", "1/3", "2/3", 0.1416], ["Si", "4d", "1/3", "2/3", 0.3634], ["O", "4d", "1/3", "2/3", 0.2565], ["O", "12g", 0.0133, 0.3945, 0.4027]], "relaxed_in": "r²SCAN", "before_relaxation": {"source": "a guess, made by putting other elements into another crystal's structure, and relaxing or resizing it with learned potentials", "space_group": "P-3c1", "cell": {"a": 5.119, "c": 14.826}, "sites": [["Yb", "2b", 0, 0, 0], ["Al", "4d", "1/3", "2/3", 0.1421], ["Si", "4d", "1/3", "2/3", 0.3637], ["O", "4d", "1/3", "2/3", 0.2569], ["O", "12g", 0.0128, 0.393, 0.4025]]}}, "notes_on_the_results": {"notes": ["Through its 6 O, Yb shares corners with 6 Al and 6 Si. Through its 4 O, Al shares corners with 3 Yb and 4 Si. Through its 4 O, Si shares corners with 3 Yb and 4 Al.", "The relaxed crystal is itself among the listed phases, one built by analogy with a form of CaAl₂Si₂O₈.", "No moments survive from a start with parallel spins.", "Any gap is under 0.05 eV, as the valence and conduction bands touch or nearly do. r²SCAN puts ytterbium's filled 4f states too high, which often closes a gap. In that functional the crystal's electrons nearly fill whole bands, so the real one may well be a semiconductor.", "With spin–orbit coupling it has no gap, as the valence and conduction bands touch. Without it there is none, as they touch.", "No value is given for the states at the Fermi level or the Sommerfeld coefficient, since the states vary too steeply with energy there for an average to describe them."]}, "run_times": {"relaxation_and_ground_state": ["The learned potential PET-MAD, first guess at the structure, which DFT may not use (26 atoms): 10 s on 4 vCPUs (Intel Xeon).", "r²SCAN single point, 2 runs (26 atoms): 13 s (36 k-points, spin-polarised) and 13 s (72 k-points, light settings) on 4 vCPUs.", "r²SCAN single point, 2 runs (26 atoms): 13 s (72 k-points, spin-polarised, light settings) and 14 s (400 k-points) on 16 vCPUs (AMD EPYC).", "r²SCAN relaxation (26 atoms, 144 k-points, 6 steps): 14 s on 16 vCPUs (AMD EPYC).", "r²SCAN single point with band energies, 3 runs (26 atoms, 144 k-points): from 15 s (bands at 33 k-points) to 53 s (bands at 122 k-points) on 16 vCPUs, summing to 1.7 min.", "r²SCAN single point with density of states (26 atoms, 72 k-points, 576-point k-mesh for the density of states): 7 s on 16 vCPUs (AMD EPYC).", "r²SCAN+SOC single point with density of states (26 atoms, 72 k-points, 576-point k-mesh for the density of states): 36 s on 16 vCPUs (AMD EPYC).", "r²SCAN+SOC single point with band energies (26 atoms, 72 k-points, bands at 10 k-points): 20 s on 16 vCPUs (AMD EPYC).", "Together these used 57 vCPU-minutes."]}}